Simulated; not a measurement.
{"formula": "V2Mo2Al", "space_group": "C2/m", "property": "orbital make-up of the electronic states", "method": {"name": "r²SCAN, with Löwdin's projections of the states", "program": "our DFT code", "known_error": "In our tests on 61 crystals, our DFT code and VASP agreed within 0.05 eV on a centre and 1 point on a share nine times in ten, but another choice of orbitals often changes a share by 10 to 60% of itself, and typically moves a centre by 0.1 eV, or by 0.3 for an early metal's d and 0.7 for a metal's p."}, "notes": ["Our DFT code projects the states on free atoms' orbitals, made orthogonal by Löwdin's method, and our own script averages over energy, so counts and shares are approximate.", "A shell's centre is the mean energy of the middle 80% of its filled states, over all its element's atoms, and its marks are the means around their 10% and 90% points. Its count includes its share of the bonds, so a formally empty shell has one too.", "Energies are from the Fermi level, and states are counted down to −17 eV. A shell may have gaps between its marks, so its centre is a mean and needn't be a level. Weight in a distant band can pull a mark far out, and the centre too.", "Densities of states are of both spins, and are converged to about 5%, except beside narrow peaks and in dips. Those at the Fermi level are averaged over about 0.1 eV, so beside a steep edge they take in its tail.", "The rest of the states lies in shells that aren't named, such as most elements' outer s, or in no orbital, as between the atoms. Most metals' empty p shells aren't projected on, so their neighbours' counts and shares take in part of that weight."], "caution": "The crystal's structure or ground state is in some doubt; see the notes after the results.", "structure": {"cell": {"a": 12.925, "b": 4.31, "c": 2.644, "beta": 97.94}, "sites": [["V", "4i", 0.3989, 0, 0.5669], ["Mo", "4i", 0.1987, 0, 0.8036], ["Al", "2a", 0, 0, 0]], "relaxed_in": "r²SCAN", "starting_structure": "a calculated one from the Alexandria database"}, "values": {"filled_shells": {"V 3d": {"electrons_per_atom": 3.9, "centre_eV": -1.47, "lower_mark_eV": -3.6, "upper_mark_eV": -0.4}, "Mo 4d": {"electrons_per_atom": 5.3, "centre_eV": -2.59, "lower_mark_eV": -4.3, "upper_mark_eV": -0.8}, "Al 3p": {"electrons_per_atom": 2.5, "centre_eV": -3.19, "lower_mark_eV": -6.1, "upper_mark_eV": -0.9}}, "states_at_the_fermi_level_per_eV_per_atom": 0.58, "mean_states_per_eV_per_atom_in_ranges_from_the_fermi_level": {"−1.5 to 0 eV": 1.1, "−0.3 to 0 eV": 0.69, "0 to 0.3 eV": 0.63, "0 to 1.5 eV": 0.67}, "shares_at_the_fermi_level_percent": {"V 3d": 57, "Mo 4d": 25, "Al 3p": 7, "the rest": 12}, "states_at_the_fermi_level_per_eV_per_atom_of_its_element": {"V 3d": 0.81, "Mo 4d": 0.36, "Al 3p": 0.19}}, "ground_state": {"method": "r²SCAN", "program": "our DFT code", "energy_above_hull_meV_per_atom": 99, "magnetic_order": "antiferromagnetic", "kind_of_order_is_decided_in_this_method": false}, "notes_on_the_results": {"notes": ["Within 1.5 eV of the Fermi level the density of states, per eV and atom and averaged over about 0.1 eV, is highest (1.56) at −1.05 eV. Within 1.5 eV of the Fermi level it is lowest (0.54) at +1.10 eV.", "The remaining notes are on the crystal's structure and ground state.", "The magnetic order is undecided, since the lowest states are too close to rank with confidence. Only some starts reach its moments, and DFT often gives such a metal moments that the real one lacks, so this one's may not be real."]}, "run_times": {"this_property": ["Our DFT code, r²SCAN single point with density of states (10 atoms, 567 k-points, 3,328-point k-mesh for the density of states, spin-polarised): 1.7 min on 16 vCPUs (Intel Xeon)."]}}